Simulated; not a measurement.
{"fragment": "Rh(cyclo[CCHCHCHCH])(cod)", "formula": "RhC13H16", "abbreviations": {"cod": "1,5-cyclooctadiene, C8H12"}, "face": "Rh(211)", "about": "Part of a network of reactions for the thermal atomic layer deposition of Rh on itself. The slab was cut from the crystal at rev-vdW-DF2's lattice (a = 3.811 Å), and is 8.4 Å thick, with its lowest 50% of atoms held. It has (111) terraces three atoms wide, between (100) steps. In rev-vdW-DF2's tests of this slab with Cl, CO and an adatom, a finer k-mesh than the energies' moved an energy of adsorption by up to 0.02 eV (1.3%), a wider cell (where the site was the same) by 0.006 eV (0.4%), and more held layers by 0.03 eV (1.7%), where the percentages are of those energies' mean size. The clean slab has no moment in rev-vdW-DF2, but r²SCAN+rVV10 has a magnetic state that is 2 meV an atom lower, which isn't used.", "method": "Plane-wave PAW DFT. rev-vdW-DF2 made the structures and vibrations, from starts that learned potentials proposed, and r²SCAN+rVV10, optB88-vdW and RPBE are single points on those structures. optB88-vdW is close kin to rev-vdW-DF2, so their agreement shows little, and RPBE has no dispersion, so it binds large fragments too weakly. A star marks what is adsorbed. Each fragment is alone in its cell on a clean face, where a film that grows is crowded and rough. Energies are electronic, with no zero-point energy unless they say so. The slab is Rh120, with its lowest 60 atoms held, in a cell of 1.78 nm² by 27.5 Å, with a dipole correction. Its k-mesh is 2×2 shifted for structures and 2×2 shifted for energies, which are extrapolated from a Gaussian smearing of 0.2 eV. Each energy had a search for lower electronic states. rev-vdW-DF2's also tested for a magnet, and the other methods have spin only where it found one. Free molecules and solids were relaxed in rev-vdW-DF2 too, in cells and meshes of their own, and each method has one cutoff for them and the slab. Atoms count as bonded within 1.22 times the sum of their covalent radii plus 0.1 Å, and hollows of different stacking aren't told apart. Wavenumbers are with the slab held still, so by the reduced mass the stretch of a bond to one of its atoms is too low, by up to about half where that atom is much the lighter.", "search": "The learned potential PET-MAD relaxed 112 starts, which were made by docking it at random sites. It then tried 96 changes to the lowest. Another learned potential relaxed 144 more starts. DFT relaxed 3 of the proposed structures.", "known_errors": ["Against 9 binding energies of H, O and small molecules on Ru, Rh and Ir, derived from measurements, the mean absolute error was 0.33 eV (29% of the mean size) in rev-vdW-DF2, 0.49 (43%) in r²SCAN+rVV10, 0.33 (29%) in optB88-vdW and 0.29 (25%) in RPBE. In rev-vdW-DF2, all of them were too strong. RPBE's error is mostly that of NH₃ and two alkanes, which it binds too weakly or not at all. In rev-vdW-DF2, 7 differences between them of over 0.2 eV (0.61 on average) were 25% off, and 100% had the right sign. So rev-vdW-DF2 missed our pass mark (0.2 eV and 25%, with differences under 50% off and 85% right in sign). Trends between faces are barely tested. No measured case had a halogen, a precursor or a large ligand, or was on Mo or a compound.", "In all 26 whole reactions that were checked against tabulated enthalpies (of metal halides, carbonyls and RuO₄), all four methods put the way from the gaseous precursor to the film too far uphill, by a mean 1.6 to 1.9 eV a molecule (47% to 57% of the mean size). Their spread doesn't show this error, and how it's shared among the steps is unknown.", "A random 75 early fragments were searched again, about three times as hard and from another seed. In rev-vdW-DF2 that found a state over 0.1 eV lower (3% of a mean formation energy) in 6 of them, by at most 0.8 eV. The larger ones among them had had about 50 to 65 starts on PET-MAD, where later ones have 112."], "first_starts_that_became_something_else_on_PET-MAD": {"Rh(cyclo[CCH2CH2CHCHCH2CH2CH])(cyclo[CCHCHCHCH])* + H*": 6, "Rh(cyclo[CCHCHCHCH])* + cod*": 1, "Rh(cyclo[CH2CH2CHCHCH2CHCHCH])(cyclo[CCHCHCHCH])* + H*": 1, "RhH(cyclo[CCH2CH2CHCHCH2CH2CH])(cyclo[CCHCHCHCH])*": 1, "others": 2}, "formation_energy_eV": {"reaction": "Rh(solid) + 13 CH4(g) → Rh(cyclo[CCHCHCHCH])(cod)* + 18 H2(g)", "rev-vdW-DF2": 10.19, "r²SCAN+rVV10": 11.31, "optB88-vdW": 10.32, "RPBE": 14.98, "range": "4.79 eV, 41% of their mean size (1.12 eV without RPBE)", "signs": "agree"}, "in_rev-vdW-DF2": {"bonded": "Rh to 5 Rh; C to 1 Rh (×7); H to 1 Rh", "bonds_to_the_slab_Å": {"Rh1–Rh(s)": [2.66, 2.77, 2.79, 2.81, 2.82], "C2–Rh(s)": [2.35], "H3–Rh(s)": [2.01], "C14–Rh(s)": [2.1], "C22–Rh(s)": [2.08], "C23–Rh(s)": [2.2], "C25–Rh(s)": [2.21], "C27–Rh(s)": [2.23], "C29–Rh(s)": [2.17]}, "own_bonds_Å": {"Rh1–C2": 2.26, "Rh1–C4": 2.12, "C2–C4": 1.44, "C4–C6": 1.52, "C6–C9": 1.54, "Rh1–C12": 2.11, "C9–C12": 1.53, "C12–C14": 1.49, "C14–C16": 1.52, "C2–C19": 1.52, "C16–C19": 1.55, "Rh1–C22": 2.11, "C22–C23": 1.49, "C23–C25": 1.44, "C25–C27": 1.46, "C22–C29": 1.49, "C27–C29": 1.43}, "bader_charge_e": -0.21, "bader_charges_e": {"Rh1": 0.34, "C2": -0.17, "C4": -0.06, "C6": 0.05, "C9": 0.05, "C12": -0.06, "C14": -0.11, "C16": 0.04, "C19": 0.04, "C22": -0.19, "C23": -0.1, "C25": -0.09, "C27": -0.09, "C29": -0.1}, "work_function_eV": {"clean": 5.14, "with_it": 4.3}, "d_band_centre_of_the_bonded_atoms_when_clean_eV": -1.72, "largest_move_of_a_slab_atom_Å": 0.12, "wavenumbers_cm-1": "49 81 87 106 110 124 145 169 206 226 229 236 274 282 296 315 358 372 402 433 487 511 558 566 617 636 681 742 752 753 760 770 778 800 824 835 837 848 850 884 929 941 961 973 987 990 1001 1004 1036 1041 1066 1074 1078 1129 1149 1177 1193 1213 1219 1236 1258 1267 1278 1295 1303 1315 1316 1335 1348 1378 1411 1424 1430 1448 2491 2511 2881 2896 2900 2915 2926 2940 2973 2977 3002 3016 3067 3074 3091 3103", "poses_and_their_eV_above_it_on_the_structures_mesh": [["Rh to 5 Rh; C to 1 Rh (×7); H to 1 Rh", 0.0], ["Rh to 5 Rh; C to 1 Rh (×6)", 0.19], ["Rh to 5 Rh; C to 1 Rh (×5); H to 1 Rh; C to 2 Rh", 0.29]], "structure_Å": "Rh1 0.00 0.00 1.04; C2 -1.80 0.54 2.30; H3 -2.33 1.50 1.98; C4 -0.53 0.82 2.91; H5 -0.20 1.87 2.90; C6 -0.06 -0.02 4.08; H7 -0.89 -0.16 4.79; H8 0.72 0.53 4.63; C9 0.51 -1.38 3.62; H10 1.60 -1.33 3.66; H11 0.21 -2.19 4.32; C12 0.11 -1.77 2.19; H13 0.88 -2.37 1.69; C14 -1.24 -2.36 1.97; H15 -1.16 -3.49 1.92; C16 -2.32 -1.96 2.95; H17 -1.96 -2.17 3.98; H18 -3.21 -2.60 2.80; C19 -2.78 -0.48 2.86; H20 -3.07 -0.14 3.88; H21 -3.69 -0.44 2.25; C22 2.03 0.40 1.43; C23 2.60 1.73 1.80; H24 1.97 2.60 2.03; C25 3.97 1.58 2.21; H26 4.56 2.33 2.75; C27 4.29 0.16 2.20; H28 5.14 -0.26 2.73; C29 3.12 -0.56 1.79; H30 2.93 -1.61 2.01; Rh(s) -0.32 1.35 -1.41; Rh(s) 0.22 -1.34 -1.40; Rh(s) 2.02 0.41 -0.65; Rh(s) -2.44 0.88 0.07; Rh(s) -1.94 -1.81 0.06; Rh(s) 3.89 2.20 0.08; Rh(s) 4.45 -0.47 0.07"}, "notes_on_the_results": {"doubts": ["It has a ring that lies on the slab, and holds its Rh by only one carbon, so it's well on the way to splitting."]}, "run_times": ["a search for a fragment's poses with the learned potential PET-MAD (150 atoms): 1,911 s on 16 vCPUs (AMD EPYC).", "relaxations with a learned potential, and not DFT (150 atoms): 78 s on one shared H100.", "rev-vdW-DF2 relaxation of a slab, 4 runs (120 to 150 atoms): 124 to 1,981 s each on 16 vCPUs (AMD EPYC, Intel Xeon).", "rev-vdW-DF2 single point on a slab, with a search for lower electronic states, 3 runs (120 to 150 atoms): 92 to 779 s each on 16 vCPUs (AMD EPYC).", "r²SCAN+rVV10 single point on a slab, with a search for lower electronic states, 2 runs (120 to 150 atoms): 231 to 323 s each on 16 vCPUs (AMD EPYC).", "optB88-vdW single point on a slab, with a search for lower electronic states, 2 runs (120 to 150 atoms): 139 to 150 s each on 16 vCPUs (AMD EPYC).", "RPBE single point on a slab, with a search for lower electronic states, 2 runs (120 to 150 atoms): 74 to 76 s each on 16 vCPUs (AMD EPYC).", "rev-vdW-DF2 force constants of an adsorbate by finite differences in the DFT code, 5 runs (150 atoms): 1,898 to 4,105 s each on 16 vCPUs (AMD EPYC, Intel Xeon)."]}